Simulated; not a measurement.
{"formula": "Pd4PtSn10", "space_group": "R-3m", "property": "relaxed structure and formation energy", "method": {"name": "r²SCAN", "program": "dft", "known_error": "On alloys and other crystals with few anions or none in our tests, it missed measured formation enthalpies by 0.05 eV per atom and volumes by 1.5% on average. Its competing phases and elements may have used any of our builds. Put on one zero, their energies agreed within 0.13 meV per atom in nine of ten, but about one magnetic run in fifty ended in another state."}, "notes": ["A learned potential took the relaxation's first steps, and DFT finished it. No distortion of lower symmetry was looked for, except any that an order of spins or orbitals brings, so the crystal may be unstable against one.", "The values with spin–orbit coupling rest on a further run, with no atom moved. All the others leave it out.", "The hull is built from a list of measured and predicted phases of these elements, in the same method. Most of those were relaxed by a learned potential and then loosely by DFT, which in a few left the potential's cell as it was.", "In our tests the cohesive energies of 22 transition metals missed by 0.4 eV per atom on average, and a compound carries its elements' errors in proportion.", "The states at the Fermi level are averaged over about 0.1 eV.", "A label such as Pd1 counts that element's sites, in the structure's order.", "The formation energy is relative to fcc Pd (ferromagnetic in r²SCAN, unlike the real metal; the moments lower that metal by about 10 meV per Pd atom), fcc Pt and grey Sn.", "Our list of phases has no other structure of this formula, so none was compared.", "r²SCAN puts grey tin, the reference for Sn, about 0.1 eV per atom too far below white tin, the metal (against the real difference in Mehl et al., arXiv:2010.07168). So a metal's formation energy can be about 0.1 eV too high for each Sn atom, as our fit to measured intermetallics also finds, with a wide scatter. That changes its energy above the hull only where elemental Sn is a competing phase."], "values": {"formation_energy_eV_per_atom": -0.358, "energy_above_hull_meV_per_atom": 0, "cohesive_energy_eV_per_atom": 4.0, "band_gap_eV": 0.0, "states_at_fermi_level_per_eV_per_atom": 0.32, "unenhanced_sommerfeld_coefficient_mJ_per_K2_per_mol_of_atoms": 0.76, "density_g_per_cm3": 8.83, "volume_Å3_per_atom": 22.67, "magnetic_order": "none", "formation_energy_with_spin_orbit_eV_per_atom": -0.349, "band_gap_with_spin_orbit_eV": 0.0, "states_at_fermi_level_with_spin_orbit_per_eV_per_atom": 0.33, "dimensions_of_bonding": 3, "is_polar": false, "nearest_neighbours_Å": {"Pd–Sn": 2.78, "Pt–Sn": 2.81}, "neighbours": {"Pd1 and Pd2": "8 Sn at 2.78 to 2.83 Å [cube]", "Pt": "8 Sn (6 at 2.81 and 2 at 2.82 Å) [cube]", "Sn1": "3 Pd at 2.79 Å, 1 Pt at 2.82 Å and 6 Sn (3 at 3.23 and 3 at 3.24 Å)", "Sn2, Sn3 and Sn5": "4 Pd at 2.80 to 2.83 Å and 6 Sn at 3.23 to 3.25 Å", "Sn4": "1 Pd at 2.78 Å, 3 Pt at 2.81 Å and 6 Sn (3 at 3.23 and 3 at 3.26 Å)"}, "lowest_mixture_of_other_formulas": [{"formula": "PdSn2", "space_group": "Fm-3m", "share_of_atoms": 0.8, "formation_energy_eV_per_atom": -0.338, "structure_is_by_analogy": true}, {"formula": "PtSn2", "space_group": "Fm-3m", "share_of_atoms": 0.2, "formation_energy_eV_per_atom": -0.438, "structure_is_from": "the Materials Project"}], "energy_above_that_mixture_meV_per_atom": 0}, "structure": {"cell": {"a": 4.574, "c": 56.31}, "sites": [["Pd", "6c", 0, 0, 0.1999], ["Pd", "6c", 0, 0, 0.3996], ["Pt", "3a", 0, 0, 0], ["Sn", "6c", 0, 0, 0.0501], ["Sn", "6c", 0, 0, 0.1501], ["Sn", "6c", 0, 0, 0.2498], ["Sn", "6c", 0, 0, 0.3502], ["Sn", "6c", 0, 0, 0.4498]], "relaxed_in": "r²SCAN", "before_relaxation": {"source": "a guess, made by putting other elements into another crystal's structure, and relaxing or resizing it with learned potentials", "space_group": "R-3m", "cell": {"a": 4.599, "c": 56.272}, "sites": [["Pd", "6c", 0, 0, 0.2], ["Pd", "6c", 0, 0, 0.3997], ["Pt", "3a", 0, 0, 0], ["Sn", "6c", 0, 0, 0.05], ["Sn", "6c", 0, 0, 0.15], ["Sn", "6c", 0, 0, 0.2501], ["Sn", "6c", 0, 0, 0.3499], ["Sn", "6c", 0, 0, 0.45]]}}, "notes_on_the_results": {"notes": ["The PdSn₂ in the mixture lies 7 meV per atom below a measured form, which is in space group I4_1/acd (COD 1536200).", "The relaxed crystal is itself among the listed phases, one built by analogy with a form of Pd₄PtPb₁₀.", "No lower state came from starting with parallel spins."]}, "run_times": {"relaxation_and_ground_state": ["The learned potential PET-MAD, first guess at the structure, which DFT may not use (15 atoms): 11 s on 4 vCPUs (AMD EPYC).", "r²SCAN single point, 2 runs (15 atoms): 13 s (121 k-points, light settings) and 14 s (25 k-points, spin-polarised) on 4 vCPUs.", "r²SCAN single point, 3 runs (15 atoms): from 7 s (121 k-points, spin-polarised, light settings) to 11 s (289 k-points) on 16 vCPUs (AMD EPYC), summing to 28 s.", "r²SCAN relaxation, 2 runs (15 atoms): 11 s (128 k-points, 4 steps) and 21 s (289 k-points, 5 steps) on 16 vCPUs (AMD EPYC).", "r²SCAN single point with band energies (15 atoms, 169 k-points, bands at 88 k-points): 20 s on 16 vCPUs (AMD EPYC).", "r²SCAN single point with density of states (15 atoms, 64 k-points, 512-point k-mesh for the density of states): 11 s on 16 vCPUs (AMD EPYC).", "r²SCAN+SOC single point with density of states (15 atoms, 64 k-points, 512-point k-mesh for the density of states): 32 s on 16 vCPUs (AMD EPYC).", "Together these used 35 vCPU-minutes."]}}